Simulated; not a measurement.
{"formula": "La(OH)2F", "space_group": "P2_1/m", "property": "refractive index and optical absorption", "method": {"name": "r²SCAN by independent particles, moved to HSE06's gap, without excitons, local fields, phonons or spin–orbit coupling", "program": "dft", "known_error": "In our tests on 54 crystals with direct gaps over 1.2 eV, it missed the refractive index measured below the gap by 3% on average, while Abbe numbers were about a quarter too high, and absorption near the edge was often only half the measured."}, "notes": ["r²SCAN misplaces the f levels of La, so the transitions from or to them are unreliable.", "The onsets share the error of HSE06's gap. In our tests on 19 crystals other than halides to which it gave over 6 eV, HSE06 missed the measured gap, mostly an edge of absorption, by 0.65 eV on average, and was usually too narrow.", "The remaining notes are on the crystal's structure and ground state.", "The gap in r²SCAN is typically 20 to 30% too narrow, by our tests."], "structure": {"cell": {"a": 6.369, "b": 3.856, "c": 6.493, "beta": 120.32}, "sites": [["La", "2e", 0.162, 0.25, 0.3277], ["O", "2e", 0.108, 0.25, 0.917], ["O", "2e", 0.8044, 0.25, 0.3914], ["H", "2e", 0.2432, 0.25, 0.8899], ["H", "2e", 0.6415, 0.25, 0.2566], ["F", "2e", 0.5794, 0.25, 0.6806]], "relaxed_in": "r²SCAN", "starting_structure": "a calculated one, made by putting other elements into a structure from the Materials Project or the Crystallography Open Database and relaxing it with the learned potential PET-OMat"}, "values": {"refractive_index_at_long_wavelengths": 1.68, "electronic_permittivity": 2.81, "refractive_index_at_589_nm": 1.69, "refractive_index_at_589_nm_by_polarisation": {"at 18° from a": 1.69, "at 12° from c": 1.69, "along b": 1.7}, "birefringence_at_long_wavelengths": 0.01, "birefringence_at_589_nm": 0.013, "abbe_number": 61, "onset_of_direct_absorption_at_1_per_μm_eV": 6.34, "onset_above_band_gap_eV": 0.05, "onset_of_direct_absorption_at_10_per_μm_eV": 7.31, "direct_absorption_at_589_nm_per_μm": 0, "efficiency_of_an_ideal_solar_cell_0.5_μm_thick_by_direct_absorption_percent": 0.0}, "ground_state": {"method": "r²SCAN", "program": "dft", "energy_above_hull_meV_per_atom": 0, "magnetic_order": "none"}, "notes_on_the_results": {"notes": ["Every transition is moved up by 1.18 eV, which makes the least direct gap 6.29 eV, as in HSE06. That is also its band gap.", "The transition across r²SCAN's least direct gap, at Γ, is allowed: its Kane energy 2|p|²/m is 1.40 eV, as a mean over polarisations.", "Some polarisation reaches 1 per μm at 6.29 eV, and at 7.04 eV all of them do, a spread of 0.74 eV. The first polarisation lies along b and the last at 15° from a, 90° apart.", "Up to 13 eV, the mean ε₂, smoothed by 0.1 eV, has peaks of 1.6 at 8.3 eV, 4.0 at 10.3 eV and 5.6 at 11.9 eV."]}, "run_times": {"this_property": ["HSE06 single point with band energies (12 atoms, 45 k-points, bands at 5 k-points): 12 s on 16 vCPUs (Intel Xeon).", "r²SCAN single point with independent-particle optics (12 atoms, 120 k-points, 60-point k-mesh for the optics, 89 bands, k·p interpolation between the k-points): 17 s on 4 vCPUs (AMD EPYC).", "r²SCAN single point with independent-particle optics (12 atoms, 120 k-points, 1 k-point for the optics, 46 empty bands): 9 s on 4 vCPUs (AMD EPYC).", "Together these used 4.9 vCPU-minutes."]}}